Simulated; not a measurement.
{"formula": "Cu3Mn(SeO3)4", "space_group": "P-1", "property": "Bader charges", "method": {"name": "r²SCAN+U (U = 3 eV on Cu and 1.7 eV on Mn), with Bader's analysis of the density", "program": "our DFT code", "known_error": "In our tests on over 100 crystals, our DFT code's and VASP's mean charges of an element differed by 0.01 e in the median, and by about 0.3 e at most, in perchlorates, where our DFT code's match a calculation with all the electrons."}, "notes": ["Sites are numbered by element in the order of the structure's list, and are given only where an element's atoms differ by 0.05 e or more.", "A Bader charge is not an oxidation state: in a salt it's usually smaller, and in an alloy it also counts how the atoms share the space.", "Our own script averages the atoms' charges, and gives any maximum of the density on a bond between two like atoms of a non-metal or metalloid to those atoms.", "The remaining notes are on the crystal's structure and ground state.", "In our tests on ten oxides and oxychlorides of divalent Cu, the gap in r²SCAN with a U missed measured ones by 0.4 eV on average, and was from 1.0 too narrow to 0.4 too wide.", "r²SCAN+U can choose the wrong magnetic order, or give one to a crystal that really has none.", "Where Cu is beyond divalent, the gap and the moments can be false: r²SCAN with a U gave both to LaCuO₃, whose films are paramagnetic metals (Wang et al., arXiv:2504.07369, 2025)."], "values": {"mean_charges_e": {"Cu": 1.27, "Mn": 1.59, "Se": 2.08, "O": -1.14}, "charges_of_unlike_sites_e": {"O1": -1.13, "O2": -1.15, "O3": -1.11, "O4": -1.15, "O5": -1.19, "O6": -1.13}, "mean_basin_volumes_Å3": {"Cu": 9.8, "Mn": 10.2, "Se": 12.5, "O": 12.3}}, "structure": {"cell": {"a": 5.265, "b": 6.032, "c": 7.455, "alpha": 90.17, "beta": 91.31, "gamma": 91.31}, "sites": [["Cu", "1a", 0, 0, 0], ["Cu", "1b", 0, 0, 0.5], ["Cu", "1e", 0.5, 0.5, 0], ["Mn", "1h", 0.5, 0.5, 0.5], ["Se", "2i", 0.0059, 0.4578, 0.2432], ["Se", "2i", 0.4979, 0.0365, 0.7541], ["O", "2i", 0.1007, 0.2954, 0.0697], ["O", "2i", 0.1085, 0.3028, 0.4244], ["O", "2i", 0.167, 0.0692, 0.7464], ["O", "2i", 0.3212, 0.5723, 0.7584], ["O", "2i", 0.3937, 0.8088, 0.4198], ["O", "2i", 0.4055, 0.796, 0.0707]], "relaxed_in": "r²SCAN+U (U = 3 eV on Cu and 1.7 eV on Mn)", "starting_structure": "a calculated one from the Materials Project"}, "ground_state": {"method": "r²SCAN+U", "program": "our DFT code", "energy_above_hull_meV_per_atom": 26, "magnetic_order": "ferrimagnetic"}, "run_times": {"this_property": ["Our DFT code, r²SCAN+U single point with Bader charges (20 atoms, 144 k-points, spin-polarised): 61 s on 16 vCPUs (AMD EPYC)."]}}